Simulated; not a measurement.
{"fragment": "Mo(HCl)(NH2)", "formula": "MoH3NCl", "face": "β-Mo₂N(001)", "about": "Part of a network of reactions for the thermal atomic layer deposition of Mo2N on itself. The slab was cut from the crystal at rev-vdW-DF2's lattice (a = 4.244, c = 7.987 Å), and is 10.3 Å thick, with its lowest 67% of atoms held and Mo and N outermost. In rev-vdW-DF2 it had the lowest surface energy of 12 endings with the film's own formula, of 8 low-index faces that aren't polar, each in its smallest cell. In rev-vdW-DF2's tests of this slab with Cl, CO and an adatom, a finer k-mesh than the energies' moved an energy of adsorption by up to 0.03 eV (1.3%), a wider cell (where the site was the same) by 0.01 eV (0.4%), and more held layers by 0.01 eV (0.6%), where the percentages are of those energies' mean size. In rev-vdW-DF2 3.5% of the bulk crystal's phonon modes are imaginary, down to 125i cm⁻¹, so it may distort, though this slab didn't. By that functional's static energies this ending would take up more N wherever the film is stable, so a lone fragment here binds to a face that would probably be partly covered. Vibrations are taken on a rigid slab, so by the reduced mass the stretch of a bond to one of its N, other than H's, can be a quarter or more too low. The film is taken to be this form of the crystal, though it may grow in another, or be amorphous.", "method": "Plane-wave PAW DFT. rev-vdW-DF2 made the structures and vibrations, from starts that learned potentials proposed, and r²SCAN+rVV10, optB88-vdW and RPBE are single points on those structures. optB88-vdW is close kin to rev-vdW-DF2, so their agreement shows little, and RPBE has no dispersion, so it binds large fragments too weakly. A star marks what is adsorbed. Each fragment is alone in its cell on a clean face, where a film that grows is crowded and rough. Energies are electronic, with no zero-point energy unless they say so. The slab is Mo72N36, with its lowest 72 atoms held, in a cell of 1.08 nm² by 27.5 Å, with a dipole correction. Its k-mesh is 2×2 shifted for structures and 3×3 shifted for energies, which are extrapolated from a Gaussian smearing of 0.2 eV. Each energy had a search for lower electronic states. rev-vdW-DF2's also tested for a magnet, and the other methods have spin only where it found one. Free molecules and solids were relaxed in rev-vdW-DF2 too, in cells and meshes of their own, and each method has one cutoff for them and the slab. Atoms count as bonded within 1.22 times the sum of their covalent radii plus 0.1 Å, and hollows of different stacking aren't told apart. Wavenumbers are with the slab held still, so by the reduced mass the stretch of a bond to one of its atoms is too low, by up to about half where that atom is much the lighter.", "search": "The learned potential PET-MAD relaxed 112 starts, which were made by docking it at random sites. It then tried 64 changes to the lowest. Another learned potential relaxed 144 more starts. DFT relaxed 5 of the proposed structures.", "known_errors": ["Against 9 binding energies of H, O and small molecules on Ru, Rh and Ir, derived from measurements, the mean absolute error was 0.33 eV (29% of the mean size) in rev-vdW-DF2, 0.49 (43%) in r²SCAN+rVV10, 0.33 (29%) in optB88-vdW and 0.29 (25%) in RPBE. In rev-vdW-DF2, all of them were too strong. RPBE's error is mostly that of NH₃ and two alkanes, which it binds too weakly or not at all. In rev-vdW-DF2, 7 differences between them of over 0.2 eV (0.61 on average) were 25% off, and 100% had the right sign. So rev-vdW-DF2 missed our pass mark (0.2 eV and 25%, with differences under 50% off and 85% right in sign). Trends between faces are barely tested. No measured case had a halogen, a precursor or a large ligand, or was on Mo or a compound.", "In all 26 whole reactions that were checked against tabulated enthalpies (of metal halides, carbonyls and RuO₄), all four methods put the way from the gaseous precursor to the film too far uphill, by a mean 1.6 to 1.9 eV a molecule (47% to 57% of the mean size). Their spread doesn't show this error, and how it's shared among the steps is unknown.", "A random 75 early fragments were searched again, about three times as hard and from another seed. In rev-vdW-DF2 that found a state over 0.1 eV lower (3% of a mean formation energy) in 6 of them, by at most 0.8 eV. The larger ones among them had had about 50 to 65 starts on PET-MAD, where later ones have 112."], "first_starts_that_became_something_else_on_PET-MAD": {"Mo(NH2)Cl* + H*": 60, "MoH(NH2)Cl*": 19, "Mo(NH2)* + Cl* + H*": 9, "Mo(NH3)Cl*": 9, "others": 8}, "formation_energy_eV": {"reaction": "Mo(solid) + HCl(g) + NH3(g) → Mo(HCl)(NH2)* + 0.5 H2(g)", "rev-vdW-DF2": 0.03, "r²SCAN+rVV10": -0.01, "optB88-vdW": -0.05, "RPBE": 1.0, "range": "1.05 eV, 385% of their mean size (0.08 eV without RPBE)", "signs": "differ, but only by RPBE's"}, "in_rev-vdW-DF2": {"bonded": "Mo to 5 Mo; N to 1 Mo", "bonds_to_the_slab_Å": {"Mo1–Mo(s)": [2.49, 2.57, 2.57, 2.73, 3.31], "N4–Mo(s)": [2.17]}, "own_bonds_Å": {"Mo1–Cl2": 2.51, "Cl2–H3": 1.33, "Mo1–N4": 2.14, "N4–H5": 1.03, "N4–H6": 1.03}, "bader_charge_e": -0.11, "bader_charges_e": {"Mo1": 0.44, "Cl2": -0.3, "H3": 0.23, "N4": -1.17, "H5": 0.35, "H6": 0.35}, "work_function_eV": {"clean": 4.15, "with_it": 3.34}, "d_band_centre_of_the_bonded_atoms_when_clean_eV": -0.33, "largest_move_of_a_slab_atom_Å": 0.11, "wavenumbers_cm-1": "31 42 104 118 150 158 225 268 344 458 512 528 679 680 1463 2369 3324 3411", "poses_and_their_eV_above_it_on_the_structures_mesh": [["Mo to 5 Mo; N to 1 Mo", 0.0], ["Mo to 4 Mo; N to 1 Mo", 0.03], ["Mo to 5 Mo; N to 1 Mo", 0.07]], "structure_Å": "Mo1 0.00 0.00 1.25; Cl2 -0.70 -0.77 3.54; H3 -0.01 -0.13 4.48; N4 1.40 1.49 1.89; H5 2.26 1.19 2.36; H6 1.08 2.36 2.33; Mo(s) 0.06 0.12 -2.06; Mo(s) 1.58 1.64 -0.26; Mo(s) -1.50 -1.41 -0.28; Mo(s) 1.49 -1.36 -0.21; Mo(s) -1.40 1.58 -0.23"}, "doubts": ["Some of these results are doubtful; see the notes after them."], "notes_on_the_results": {"doubts": ["In DFT 1 of its 5 starts didn't stay whole, and the lowest of those became Mo(NH2)Cl* + H*, so this minimum may be a high and short-lived one, whose energy is no guide to how strongly the face binds it."]}, "run_times": ["a search for a fragment's poses with the learned potential PET-MAD (114 atoms): 751 s on 16 vCPUs (Intel Xeon).", "relaxations with a learned potential, and not DFT (114 atoms): 31 s on one shared H100.", "rev-vdW-DF2 relaxation of a slab, 6 runs (108 to 114 atoms): 56 to 1,103 s each on 16 vCPUs (AMD EPYC, Intel Xeon).", "rev-vdW-DF2 single point on a slab, with a search for lower electronic states, 4 runs (108 to 114 atoms): 31 to 1,487 s each on 16 vCPUs (AMD EPYC, Intel Xeon).", "r²SCAN+rVV10 single point on a slab, with a search for lower electronic states, 2 runs (108 to 114 atoms): 227 to 418 s each on 16 vCPUs (AMD EPYC, Intel Xeon).", "optB88-vdW single point on a slab, with a search for lower electronic states, 2 runs (108 to 114 atoms): 95 to 105 s each on 16 vCPUs (AMD EPYC, Intel Xeon).", "RPBE single point on a slab, with a search for lower electronic states, 2 runs (108 to 114 atoms): 90 to 122 s each on 16 vCPUs (AMD EPYC, Intel Xeon).", "rev-vdW-DF2 force constants of an adsorbate by finite differences in the DFT code (114 atoms): 883 s on 16 vCPUs (Intel Xeon)."]}